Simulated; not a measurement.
{"film": "amorphous In–Ga–Zn oxide (In:Ga:Zn = 2:1:1)", "defect": "two H in an oxygen vacancy", "method": "Plane-wave PAW DFT in VASP 6.6.1, with the potentials In_d, Ga_d_GW, Zn, O and H, at 450 eV, in a periodic amorphous cell of about 72 metal atoms, made self-consistent at the one k-point (¼, ¼, ¼). Each run begins with a rough one in PBEsol, which in a charged cell gives a BRMIX warning, as it starts from neutral atoms. Every run is a single point at a structure that r²SCAN relaxed in our DFT code, in a cell that a learned potential had quenched. A defect's structure is a minimum from a search about one site. It needn't be the lowest there, nor its charge the stable one. The cell has one defect for about 100 O, and a uniform background cancels any charge. Its O are matched to the perfect film's by the least movement, which also names any vacant site, and a distance from the defect is from the nearest of that site and its H. r²SCAN and LAK are meta-GGAs, and HSE06 is a screened hybrid. A shift is a core electron's binding energy, as XPS sees it, less its element's mean in the perfect cell. An initial-state shift has no hole, and is that of the depth of r²SCAN's 1s level, for the metals too. A shift with the hole comes from the cost in total energy of taking an electron from one atom's O 1s, In 3d, Ga 2p or Zn 2p shell and out of the cell, while the valence electrons relax, without spin, and the atoms and the other core electrons are held. That cost less the 1s level's depth is set against its mean over eight O, or two atoms of that metal, drawn at random from the perfect cell, and the difference is added to the initial-state shift. A defect's cell is aligned with the perfect one on the levels of the half of the atoms that lie furthest from the defect. The atoms described are any hydroxyl's O, the nearest metal to any H on metal and, where electrons are trapped, the nearby metal or pair of metals whose spheres gain most s electrons in r²SCAN. Beside an H, those must also match the metals that hold the electrons in our DFT code. If that leaves no O or no metal, the most changed one is added, which is that within 4 Å whose 1s level the defect moves most, up or down. In, Ga and Zn count as bonded to O within 2.65, 2.35 and 2.5 Å, and to H within 2.45, 2.2 and 2.25, and H to O within 1.3.", "film's_making": "The film is modelled by 8 cubic, periodic and stoichiometric cells of 171 atoms, with no surface and no hydrogen of their own. A learned potential cooled each from a melt, at 10 K/ps from 1,900 to 700 K, at no pressure. r²SCAN relaxed the cells to zero pressure, though a cube keeps a shear stress of about 1 GPa, and aged them: it put a vacancy (neutral, and +2) or a proton at each O, or a hydride beside each metal atom, relaxed, undid that and relaxed again, and kept any form that was over 0.04 eV lower with no O–O or metal–metal bond. A wider search can still find lower ones. A sputtered or ALD film isn't made so, and its structure may differ.", "known_errors": "An initial-state shift can have the wrong sign beside a defect: in our first 450 or so defects, r²SCAN's hole added 0.4 to 1.0 eV at a hydroxyl, and took 0.3 to 1.0 eV from a metal with trapped electrons, 0.2 ± 0.1 from a hydride's metal and 0.1 ± 0.2 from an O beside a vacancy. Beside a charged defect that was alone, with no free carriers, the shifts would be roughly 0.2 eV higher for each positive charge and lower for each negative one, which can be 100% of them, and that isn't added. The few drawn atoms leave the zero of the shifts with a hole unsure by about 0.04 eV, or 8% of a shift of 0.5 eV. In five defects' cells, a cutoff of 600 eV or four k-points moved r²SCAN's shifts by at most 0.01 eV, or 2% of their mean size. Between gases, such shifts were within about 5% of those of PySCF with all electrons, though each metal had only two or three gases. No larger cell was tried, and no second code has repeated a film.", "lab_check": "Against hydroxyls' measured O 1s shifts in eight crystalline hydroxides and oxyhydroxides, r²SCAN's were 14% (0.16 eV) off on average, mostly too small, which passes our bar of 25%. LAK's and HSE06's were 12% off. In amorphous InGaZnO₄, ZnGa₂O₄ and ZnAl₂O₄, seven separations of O 1s from a metal's line, less the same in that metal's own oxide, were 92% (0.23 eV) off in r²SCAN, which misses that bar, though the sources themselves scatter by 0.1 to 0.3 eV. The shifts of metal–metal bonds in GaSe and InSe had the right sign and were 33% too small, but are too few for a test. No shift at a vacancy or a hydride was checked.", "series": "XPS shifts: pairs of H in oxygen vacancies in amorphous In–Ga–Zn oxide (In:Ga:Zn = 2:1:1)", "cell": {"name": "cell 5, site 77", "atoms_with_no_defect": "In36 Ga18 Zn18 O99", "side_Å": 13.19, "film's_density_g/cm³": 6.1}, "charge": "+2", "hydrogen_is": "one H on metal and a hydroxyl", "metals_about_the_vacant_site_in_the_perfect_film": "In2Zn2", "atoms_within_4_Å_of_the_defect_or_described_below,_by_their_numbers_in_this_cell,_xyz_in_Å": "the vacant site: 0.14 0.17 -0.16; H 170: 0.00 0.00 0.00; H 171: 2.64 -0.05 -1.40; O 84: 2.92 0.09 -0.48; Zn 68: 1.43 -0.98 0.63; O 111: 1.79 -0.30 -3.12; In 13: -1.79 -0.51 -0.91; In 24: 0.05 1.62 1.54; In 25: 3.12 2.14 -0.26; Zn 60: 0.61 1.06 -2.53; In 5: 3.37 -2.51 -2.01; O 124: 1.93 -2.43 -0.48; O 127: 4.43 -1.05 -3.15; O 93: -1.27 0.90 -2.39; Ga 38: 3.39 0.12 -4.09; O 119: 1.54 2.50 -1.83; O 151: 1.82 0.44 2.14; O 143: -1.02 2.77 0.06; O 158: -1.41 0.46 2.54; O 96: 0.38 -1.87 2.28; O 130: -2.16 -2.08 0.41; Zn 57: -1.60 -1.62 2.27; O 83: -3.14 1.03 -0.07; O 74: 1.63 3.11 0.86; O 150: 3.60 1.95 -4.07; O 157: -1.29 -2.27 -2.32; In 26: 0.41 -1.87 -3.68; Zn 67: 5.34 -1.79 0.63; O 126: 4.20 3.42 -1.48; O 100: 1.98 -3.19 -3.45; Ga 48: 1.31 -0.77 3.51; In 10: -2.55 2.57 -1.51; O 117: 4.97 -3.03 -0.67; O 156: 4.59 1.98 1.29; Zn 71: -1.33 -3.62 -0.65; In 3: 0.41 4.07 -0.91", "atoms": [{"line": "O 1s of atom 84", "is": "a hydroxyl's O", "neighbours_(and_how_many_O_each_metal_has)": "In at 2.07 Å (5 O), Zn at 2.15 Å (4 O); H at 0.976 Å", "from_the_defect_Å": 0.98, "in_the_perfect_film": "Zn at 2.09 Å (4 O), In at 2.11 Å (5 O), Zn at 2.27 Å (5 O), In at 2.28 Å (6 O)", "moved_from_there_Å": 0.6, "initial-state_shift_in_r²SCAN_eV": 0.6, "of_which_the_change_from_the_perfect_film_eV": 0.71, "shift_with_the_hole_eV": {"r²SCAN": 1.2, "LAK": 1.33, "HSE06": 1.21}}, {"line": "Zn 2p of atom 68", "is": "the nearest metal to an H on metal", "neighbours": "O at 1.89, 2.11, 2.15 and 2.15 Å; H at 1.85 Å; nearest metal Ga at 2.89 Å", "from_the_defect_Å": 1.85, "in_the_perfect_film": "O at 1.88, 1.99, 2.06, 2.23 and 2.27 Å; nearest metal Ga at 2.85 Å", "moved_from_there_Å": 0.13, "initial-state_shift_in_r²SCAN_eV": 0.64, "of_which_the_change_from_the_perfect_film_eV": 0.75, "shift_with_the_hole_eV": {"r²SCAN": 0.51, "LAK": 0.57, "HSE06": 0.53}}], "other_atoms_within_4_Å": {"columns": "the atom (and its neighbours), its distance from the defect in Å, its initial-state shift in r²SCAN, and the change in that from the perfect film, in eV", "rows": ["O 111 (InGaZn, was In2GaZn) 1.93 0.50 0.11", "In 13 (5 O and 1 H, was 6 O) 2.07 0.51 0.47", "In 24 (5 O and 1 H, was 6 O) 2.24 0.66 0.59", "In 25 (5 O) 2.52 0.23 -0.10", "Zn 60 (3 O, was 4 O) 2.58 1.12 0.93", "In 5 (5 O, was 6 O) 2.64 -0.01 0.40", "O 124 (InGaZn) 2.65 -0.17 0.21", "O 127 (In2Ga) 2.69 0.03 0.25", "O 93 (In2Zn2) 2.74 0.77 0.49", "Ga 38 (4 O) 2.80 0.28 0.03", "O 119 (In3Zn) 2.81 0.32 0.22", "O 151 (InGaZn2) 2.85 0.63 0.20", "O 143 (In4) 2.86 0.20 0.21", "O 158 (In2Zn2) 2.94 0.36 0.14", "O 96 (InGaZn2) 2.97 0.01 0.19", "O 130 (In2Zn2) 3.03 0.25 0.16", "Zn 57 (4 O) 3.22 -0.05 0.08", "O 83 (In3) 3.31 -0.27 0.17", "O 74 (In3Ga) 3.45 0.69 0.26", "O 150 (In2Ga) 3.47 -0.06 -0.03", "O 157 (In3Zn) 3.49 0.63 0.13", "In 26 (5 O) 3.67 0.44 0.00", "Zn 67 (3 O, was 4 O) 3.80 0.88 0.70", "O 126 (In2Zn2) 3.80 0.22 0.11", "O 100 (In3) 3.80 -0.30 0.16", "Ga 48 (4 O) 3.82 0.05 0.12", "In 10 (6 O) 3.84 0.03 0.15", "O 117 (In2Zn) 3.85 0.03 0.27", "O 156 (In2Zn2) 3.90 0.70 0.11", "Zn 71 (4 O) 3.91 0.22 0.19", "In 3 (6 O) 3.99 0.15 0.01"]}, "initial-state_shifts_in_r²SCAN_of_the_cell's_97_O_other_than_a_hydroxyl's": {"mean_change_from_the_perfect_film_of_the_18_within_4_Å_eV": 0.19, "greatest_eV": {"here": 0.82, "at_the_same_sites_in_the_perfect_film": 0.77}, "number_over_+0.8_eV": {"here": 1, "at_the_same_sites_in_the_perfect_film": 0}}, "rough_addition_to_the_shifts_beside_the_defect_if_it_were_alone,_with_no_background_or_free_carriers,_as_a_point_charge_in_the_film's_calculated_static_permittivity_eV": 0.37, "mean_seconds_for_one_hole_on_16_vCPUs,_with_the_last_two_starting_from_r²SCAN's_orbitals": {"the start in PBEsol": 318, "r²SCAN": 518, "LAK": 684, "HSE06": 3272}, "run_times": ["r²SCAN ground state, with core levels and field gradients, in VASP, 2 runs (171 to 172 atoms): 651 to 950 s each on 16 vCPUs (AMD EPYC, Intel Xeon).", "single points with a core hole in r²SCAN, then LAK, then HSE06, in VASP, 2 runs (172 atoms): 4,224 to 5,362 s each on 16 vCPUs (AMD EPYC).", "LAK ground state, with core levels and field gradients, in VASP (172 atoms): 1,128 s on 16 vCPUs (AMD EPYC).", "HSE06 ground state, with core levels and field gradients, in VASP (172 atoms): 3,198 s on 16 vCPUs (AMD EPYC)."]}